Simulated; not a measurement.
{"formula": "BaPdSnSb", "space_group": "Cmcm", "property": "Mössbauer parameters", "of": {"nucleus": "119Sn"}, "method": {"name": "r²SCAN+rVV10", "program": "dft", "known_error": "In our tests its isomer shifts missed 27 measured ones by 0.12 mm/s on average, and its splittings were typically a quarter off, and too large for tin(II)."}, "notes": ["The parameters are for atoms at rest. Velocities are for the γ ray of 23.87 keV. The splitting has the sign of eQVzz, for the excited level's tabulated quadrupole moment Q of −132 mb (Stone, IAEA, INDC(NDS)-0833, 2021).", "The isomer shift is against CaSnO₃ or SnO₂, from the density at the nucleus by a straight line that is fitted to the measured shifts of 27 sites. How well it ranks similar crystals hasn't been tested.", "Spin–orbit coupling is left out, which can move the gradients at and beside Sn and Sb. In our tests it moved some heavy elements' by next to nothing, and Bi's in Bi₂Se₃ by over half."], "values": {"sites": {"Sn": {"isomer_shift_mm_per_s": 1.96, "quadrupole_splitting_mm_per_s": 1.13, "Vzz_1e21_V_per_m2": -13.4, "asymmetry": 0.28, "Vzz_axis": "along b"}}}, "structure": {"cell": {"a": 4.819, "b": 19.092, "c": 4.816}, "sites": [["Ba", "4c", 0, 0.1048, 0.25], ["Pd", "4c", 0, 0.3166, 0.25], ["Sn", "4c", 0, 0.749, 0.25], ["Sb", "4c", 0, 0.4549, 0.25]], "relaxed_in": "r²SCAN+rVV10", "starting_structure": "a calculated one from the Open Quantum Materials Database"}, "ground_state": {"method": "r²SCAN+rVV10", "program": "dft", "energy_above_hull_meV_per_atom": 12, "magnetic_order": "none"}, "notes_on_the_results": {"notes": ["By Löwdin's projections, Sn's valence shell holds 1.41 s and 2.68 p electrons, of which the p orbital along the axis of Vzz holds 1.03 electrons, and the two across it 0.83 each on average. These counts move charge from anions to cations, so they compare only between sites with like neighbours, and to about 0.03 electron. In our tests such counts followed large changes of a gradient, but not always those of about 10%. In a few test crystals an s electron was worth about +3.6 mm/s of shift, and a p electron −0.4."]}, "run_times": {"this_property": ["r²SCAN+rVV10 single point with electric field gradients, 2 runs (8 atoms): 19 s (896 k-points) and 23 s (1,728 k-points) on 16 vCPUs (AMD EPYC).", "r²SCAN+rVV10 single point (8 atoms, 400 k-points): 41 s on 4 vCPUs (AMD EPYC).", "Together these used 14 vCPU-minutes."]}}